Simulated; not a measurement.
{"formula": "KYSnSe4", "space_group": "P2_1", "property": "Mössbauer parameters", "of": {"nucleus": "119Sn"}, "method": {"name": "r²SCAN+rVV10", "program": "dft", "known_error": "In our tests its isomer shifts missed 27 measured ones by 0.12 mm/s on average, and its splittings were typically a quarter off, and too large for tin(II)."}, "notes": ["The parameters are for atoms at rest. Velocities are for the γ ray of 23.87 keV. The splitting has the sign of eQVzz, for the excited level's tabulated quadrupole moment Q of −132 mb (Stone, IAEA, INDC(NDS)-0833, 2021).", "The isomer shift is against CaSnO₃ or SnO₂, from the density at the nucleus by a straight line that is fitted to the measured shifts of 27 sites. How well it ranks similar crystals hasn't been tested.", "Spin–orbit coupling is left out, which can move the gradients at and beside Sn. In our tests it moved some heavy elements' by next to nothing, and Bi's in Bi₂Se₃ by over half.", "The remaining notes are on the crystal's structure and ground state.", "The gap in r²SCAN+rVV10 is typically 20 to 30% too narrow, by our tests."], "caution": "The crystal's structure or ground state is in some doubt; see the notes after the results.", "structure": {"cell": {"a": 6.937, "b": 7.129, "c": 8.817, "beta": 107.68}, "sites": [["K", "2a", 0.2604, 0, 0.4419], ["Y", "2a", 0.2724, -0.0068, 0.947], ["Sn", "2a", 0.2695, 0.4661, 0.1751], ["Se", "2a", 0.038, 0.3737, 0.9059], ["Se", "2a", 0.0532, 0.4437, 0.3526], ["Se", "2a", 0.4592, 0.715, 0.7779], ["Se", "2a", 0.5044, 0.7439, 0.2097]], "relaxed_in": "r²SCAN+rVV10", "starting_structure": "a guess, made by putting other elements into a known structure and scaling its cell"}, "values": {"sites": {"Sn": {"isomer_shift_mm_per_s": 1.49, "quadrupole_splitting_mm_per_s": -0.56, "Vzz_1e21_V_per_m2": 6.16, "asymmetry": 0.77, "Vzz_axis": "at 84° to its shortest bond (to Se)"}}}, "ground_state": {"method": "r²SCAN+rVV10", "program": "dft", "energy_above_hull_meV_per_atom": 61, "magnetic_order": "none"}, "notes_on_the_results": {"notes": ["By Löwdin's projections, Sn's valence shell holds 1.21 s and 2.16 p electrons, of which the p orbital along the axis of Vzz holds 0.70 electrons, and the two across it 0.73 each on average. These counts move charge from anions to cations, so they compare only between sites with like neighbours, and to about 0.03 electron. In our tests an imbalance of under 0.2 electron followed the gradient poorly. In a few test crystals an s electron was worth about +3.6 mm/s of shift, and a p electron −0.4.", "The remaining notes are on the crystal's structure and ground state.", "The crystal's relaxation moved far from the starting structure."]}, "run_times": {"this_property": ["r²SCAN+rVV10 single point with electric field gradients (14 atoms, 96 k-points): 31 s on 16 vCPUs (Intel Xeon).", "r²SCAN+rVV10 single point (14 atoms, 96 k-points): 27 s on 16 vCPUs (Intel Xeon).", "Together these used 15 vCPU-minutes."]}}